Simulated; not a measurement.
{"formula": "V4MoMn5", "space_group": "P4/mmm", "property": "plasma frequency and Fermi velocity", "method": {"name": "r²SCAN", "program": "The DFT code and BoltzTraP2 26.3.1", "known_error": "In our tests on 28 metals, its plasma frequencies missed the measured ones by 13% in the median and were mostly too high, most of all in the magnets Fe and FeSn, at 1.7 and 2.6 times the measured."}, "notes": ["BoltzTraP2 interpolated the bands from 952 irreducible k-points. The sums over the Fermi surface are at 300 K, without spin–orbit coupling. The plasma frequency is Drude's, unscreened. All electrons are taken to have one mean free path λ, which isn't calculated. Correlations that make electrons heavier are left out.", "These are the figures of the magnetic order that is given, and can change much with that order.", "The remaining notes are on the crystal's structure and ground state.", "r²SCAN can give a metal moments that are too large, or that the real one lacks, and can choose the wrong order.", "r²SCAN's large moments on V made several metals' volumes over 5% too large in our tests."], "values": {"plasma_frequency_eV": 4.12, "rms_fermi_velocity_1e5_m_per_s": 3.45, "resistivity_times_mean_free_path_1e-16_ohm_m2": 11.2, "lowest_plasma_frequency_eV": 3.61, "highest_plasma_frequency_eV": 4.34, "resistivity_times_mean_free_path_along_best_axis_1e-16_ohm_m2": 9.93, "resistivity_times_mean_free_path_along_worst_axis_1e-16_ohm_m2": 14.8, "spin_polarisation_of_current_percent": 24}, "structure": {"cell": {"a": 2.97, "c": 15.155}, "sites": [["V", "2g", 0, 0, 0.2036], ["V", "2g", 0, 0, 0.4012], ["Mo", "1a", 0, 0, 0], ["Mn", "1d", 0.5, 0.5, 0.5], ["Mn", "2h", 0.5, 0.5, 0.1065], ["Mn", "2h", 0.5, 0.5, 0.3031]], "relaxed_in": "r²SCAN", "starting_structure": "a calculated one from the Alexandria database"}, "ground_state": {"method": "r²SCAN", "program": "dft", "energy_above_hull_meV_per_atom": 52, "magnetic_order": "ferrimagnetic"}, "notes_on_the_results": {"notes": ["The plasma frequency is 4.34 eV in the ab plane and 3.61 along c, with a root mean square of 4.12.", "The resistivity times λ is 9.93 × 10⁻¹⁶ Ω m² in the ab plane and 14.8 along c, with a harmonic mean of 11.2.", "The mean plasma frequency is 3.25 eV for the majority spin and 2.53 eV for the minority spin, which add in squares. In these sums the two spins have 0.43 and 0.29 states per eV and atom, with root-mean-square velocities of 3.52 and 3.35 × 10⁵ m/s. With one relaxation time, the current's spin polarisation is 24%, in favour of the majority spin."]}, "run_times": {"this_property": ["r²SCAN single point with band energies, 8 runs (10 atoms, 676 k-points, spin-polarised): from 9 s (bands at 70 k-points) to 34 s (bands at 320 k-points) on 16 vCPUs (AMD EPYC), summing to 3.3 min.", "BoltzTraP2, band interpolation and Boltzmann transport, 4 runs (10 atoms, 20 bands): from 8 s (156 irreducible k-points) to 23 s (952 irreducible k-points) on 4 vCPUs (AMD EPYC), summing to 57 s.", "Together these used 56 vCPU-minutes."]}}